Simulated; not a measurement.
{"material": "amorphous SiO₂/largely crystalline HfO₂ with an oxide layer of 50% Ce and 50% Sc", "family": "dipole layers between amorphous silica and largely crystalline hafnia", "design": {"dopant": "Sc", "codopant": "Ce", "share": 50}, "added_cations_1e14_per_cm2": {"Ce": 3.63, "Sc": 3.63}, "method": "Learned potentials made this structure. NEP89 quenched the two films, and PET-MAD relaxed them, and then, with every mass set to 25 u, melted the middle of the stack at 5000 K, held it at 3200 K for 4.5 ps, cooled it to 1400 K in 9 ps and then to 100 K, and relaxed it. r²SCAN at 500 eV (PAW, Γ point, dipole correction) then relaxed it for up to 12 steps, towards 0.12 eV/Å. Atoms tagged 0 stayed where the potentials put them, and those tagged 2 moved as one body. The undoped stacks' and crystalline oxides' values were calculated beforehand in the DFT code, with the same PAW files. A threshold shift is the vacuum step of a blank, which is the same stack with a layer of HfO₂, less this stack's.", "check_against_measurements": "This method missed its check: for six elements, differences between mean shifts were 0.32 V off, where 0.25 was allowed and predicting no change gives 0.44. That supports a large change's direction, and not its size. The other quantities are unchecked. No measured shift was compared for Ce. Measured with Sc alone, in other stacks: −0.05 V for a whole film of its oxide, with fixed charge taken out (Adachi et al., ECS Transactions 11(4), 157, 2007).", "limits": "There is no silicon channel, gate metal or fixed charge, and the layer was put at the interface by hand. The potentials have no explicit long-range electrostatics. PET-MAD's energies favour large dipoles more than r²SCAN's do, so it probably exaggerates differences between layers. The slab's free faces can set its gap. The melt's height is fixed by an assumed volume for each oxide, which the added thickness mostly repeats.", "note": "This is one small glass. Its step scatters from glass to glass by 0.6 to 1.2 V, depending on the layer, so only the mean of many is a prediction. A state's shares are as the DFT code divides it among the atoms, and another division would give other shares.", "zero_of_the_shifts": "The blank only adds HfO₂ to HfO₂, which should shift nothing, yet its vacuum step lies 0.26 ± 0.05 V from that of the stack with no layer, for an unknown cause. So the zero of these shifts is unsure by about that much, and those from the blank were mostly more negative than the measured ones.", "threshold_shift_of_all_cells_V": {"mean": -0.417, "standard_error": 0.062, "cells": 126, "mean_from_the_stack_with_no_layer": -0.152}, "r2SCAN": {"vacuum_step_hafnia_less_silica_eV": -0.284, "slab_gap_eV": 1.469, "highest_filled_state_shares": {"O": 0.93, "Si": 0.0, "Hf": 0.04, "Sc": 0.0, "Ce": 0.03}, "lowest_empty_state_shares": {"O": 0.03, "Si": 0.0, "Hf": 0.0, "Sc": 0.0, "Ce": 0.97}, "threshold_shift_V": -1.612, "largest_force_left_eV_per_angstrom": 0.063, "dopants": {"Ce": {"effective_coordination_number": 4.31, "oxygen_bond_angstrom": 2.17, "share_of_its_oxygens_on_Si": 0.3, "share_of_its_oxygens_on_Hf": 0.6}, "Sc": {"effective_coordination_number": 4.99, "oxygen_bond_angstrom": 2.066, "share_of_its_oxygens_on_Si": 0.22, "share_of_its_oxygens_on_Hf": 0.72}}, "Si_O_Si_bridges": 41, "oxygens_on_one_Si": 14, "O_O_bonds": 0}, "structure_from_the_learned_potentials": {"cell_angstrom": [10.5, 10.5, 29.0], "elements": "O O O O Si Si O Si Si Si Si O O Si O O O O Si O O O Si O O O Si Si O Si Si Si Si O O O O Si O O O Si O Si O O O O Si O O O O O O Si Si O Si O O O O O Si O O O O Si O O Hf O O O O O O O O O O O O O O Hf O Hf O Hf O O Hf O O O O O Hf Hf O Hf O O O O O Hf O Hf Hf Hf O Hf O Hf O Hf O O O O O O Hf Hf Hf O Hf O O O Hf Hf Hf O O O O Hf Hf O O O O O Sc O O O Sc Sc O Ce O Sc O O O O O Ce Ce Ce", "tags": "1110011010111111010010010010010001010111011110111000001101001110101001011121111211222112221122121211212122222221122212121212111222121121211211121111111111111111111111", "positions_angstrom": [[2.762, 6.3, 13.214], [4.905, 4.992, 14.558], [4.134, 4.433, 12.092], [1.158, 9.436, 7.35], [10.282, 9.322, 8.156], [10.253, 0.488, 16.346], [3.159, 10.24, 13.243], [3.871, 9.848, 6.664], [9.201, 0.63, 13.439], [7.702, 5.45, 6.615], [4.439, 0.006, 9.364], [3.846, 6.718, 10.861], [1.344, 5.908, 11.014], [3.546, 9.459, 14.635], [2.056, 8.42, 11.69], [8.814, 2.068, 12.689], [6.388, 6.367, 6.416], [10.194, 1.446, 10.396], [8.786, 3.986, 9.008], [4.925, 8.612, 6.494], [10.198, 4.654, 9.353], [4.45, 1.598, 8.985], [5.206, 7.167, 7.177], [6.048, 10.152, 9.424], [5.641, 7.363, 8.742], [8.546, 9.056, 5.576], [2.472, 6.858, 11.709], [4.771, 2.083, 7.472], [7.656, 3.997, 5.881], [1.207, 4.709, 9.938], [1.164, 9.407, 5.738], [3.706, 4.853, 8.072], [9.131, 0.048, 5.979], [4.725, 4.737, 9.384], [3.899, 6.18, 7.136], [8.049, 3.472, 10.391], [9.299, 10.493, 7.608], [7.582, 2.714, 11.786], [4.071, 9.968, 10.819], [6.742, 0.779, 18.613], [9.624, 7.906, 7.695], [9.832, 10.401, 10.767], [6.292, 5.871, 11.275], [6.752, 10.424, 10.893], [1.919, 0.534, 10.974], [0.422, 7.996, 5.33], [1.631, 3.231, 10.436], [8.59, 7.076, 11.394], [4.782, 5.378, 10.898], [3.931, 3.467, 7.24], [6.352, 2.299, 7.34], [4.395, 0.877, 6.429], [0.125, 0.099, 5.272], [2.744, 9.601, 5.479], [9.956, 6.751, 16.138], [1.086, 1.907, 11.154], [9.46, 7.758, 6.06], [10.083, 10.236, 12.364], [7.792, 2.586, 6.686], [8.871, 6.288, 5.839], [6.865, 3.728, 12.815], [6.614, 1.447, 11.397], [9.749, 4.873, 12.557], [8.246, 1.367, 5.697], [2.754, 9.887, 11.748], [8.867, 2.793, 7.897], [1.012, 2.175, 12.712], [2.251, 5.004, 8.771], [7.91, 5.144, 8.221], [3.548, 4.895, 13.582], [3.472, 9.816, 8.252], [0.028, 9.349, 9.74], [3.733, 4.366, 19.382], [3.024, 6.165, 20.101], [1.314, 9.628, 23.725], [6.337, 1.967, 15.627], [4.025, 7.899, 17.513], [6.875, 7.264, 17.395], [7.858, 10.364, 13.698], [6.556, 6.13, 23.728], [2.818, 9.728, 20.122], [5.429, 8.942, 19.564], [1.628, 7.878, 21.908], [9.371, 9.633, 23.675], [9.368, 6.137, 23.682], [5.478, 3.125, 19.513], [4.006, 4.284, 17.351], [5.408, 0.88, 23.296], [4.158, 4.387, 21.715], [8.0, 6.133, 22.206], [8.098, 9.558, 20.142], [7.09, 7.876, 19.325], [4.158, 0.88, 21.71], [6.884, 4.382, 21.912], [6.576, 8.845, 13.936], [6.883, 0.881, 21.912], [3.08, 2.478, 20.11], [4.114, 6.14, 23.673], [7.704, 6.102, 20.116], [9.008, 8.004, 18.382], [5.412, 4.382, 23.3], [5.126, 1.156, 19.753], [6.882, 7.882, 21.914], [7.052, 4.393, 19.102], [1.631, 0.88, 21.908], [9.41, 0.882, 21.722], [9.37, 2.631, 23.677], [6.557, 9.632, 23.728], [1.629, 4.384, 21.902], [2.746, 9.629, 22.192], [4.115, 9.633, 23.665], [8.854, 0.924, 19.392], [3.62, 8.023, 19.46], [0.166, 0.88, 23.303], [9.41, 4.384, 21.723], [5.408, 7.881, 23.3], [2.203, 8.835, 15.224], [0.166, 4.38, 23.304], [4.683, 8.315, 14.307], [0.164, 7.879, 23.306], [2.475, 3.991, 14.39], [1.312, 6.126, 23.726], [9.105, 0.946, 17.393], [1.313, 2.634, 23.719], [6.896, 4.496, 16.932], [4.162, 0.833, 18.131], [6.509, 3.757, 15.009], [2.749, 6.131, 22.195], [7.998, 9.632, 22.204], [4.116, 2.632, 23.664], [0.052, 4.309, 19.744], [6.557, 2.631, 23.724], [0.254, 6.214, 20.071], [0.176, 3.936, 16.053], [8.0, 2.631, 22.202], [10.399, 8.12, 19.739], [2.747, 2.633, 22.19], [9.061, 4.488, 18.462], [0.07, 2.222, 19.605], [9.411, 7.878, 21.722], [0.094, 10.17, 19.518], [1.237, 7.744, 16.509], [5.784, 0.46, 16.743], [4.158, 7.88, 21.712], [1.521, 8.082, 18.454], [10.166, 9.36, 16.19], [7.608, 7.235, 14.252], [6.399, 9.152, 11.839], [9.078, 5.011, 16.546], [5.38, 5.738, 19.008], [7.992, 2.702, 20.094], [6.881, 9.469, 15.921], [8.468, 8.164, 16.4], [2.142, 4.257, 16.543], [4.273, 0.04, 15.555], [7.279, 7.526, 10.072], [8.278, 10.104, 10.43], [7.998, 5.702, 12.831], [2.388, 6.148, 16.274], [1.195, 1.004, 16.869], [1.727, 4.18, 18.606], [9.963, 1.116, 14.803], [8.351, 4.47, 14.729], [1.744, 0.972, 18.981], [4.927, 6.262, 16.764], [0.069, 3.628, 13.908]]}, "structure_after_r2SCAN": {"cell_angstrom": [10.5, 10.5, 29.0], "elements": "O O O O Si Si O Si Si Si Si O O Si O O O O Si O O O Si O O O Si Si O Si Si Si Si O O O O Si O O O Si O Si O O O O Si O O O O O O Si Si O Si O O O O O Si O O O O Si O O Hf O O O O O O O O O O O O O O Hf O Hf O Hf O O Hf O O O O O Hf Hf O Hf O O O O O Hf O Hf Hf Hf O Hf O Hf O Hf O O O O O O Hf Hf Hf O Hf O O O Hf Hf Hf O O O O Hf Hf O O O O O Sc O O O Sc Sc O Ce O Sc O O O O O Ce Ce Ce", "tags": "1110011010111111010010010010010001010111011110111000001101001110101001011121111211222112221122121211212122222221122212121212111222121121211211121111111111111111111111", "positions_angstrom": [[2.706, 6.424, 13.121], [4.791, 5.131, 14.461], [4.058, 4.533, 12.009], [1.158, 9.436, 7.35], [10.282, 9.322, 8.156], [10.092, 0.651, 16.245], [3.106, 10.421, 13.161], [3.871, 9.848, 6.664], [9.111, 0.727, 13.343], [7.702, 5.45, 6.615], [4.442, 0.011, 9.345], [3.796, 6.8, 10.765], [1.277, 6.054, 10.927], [3.394, 9.61, 14.559], [2.028, 8.541, 11.622], [8.742, 2.146, 12.565], [6.388, 6.367, 6.416], [10.202, 1.496, 10.326], [8.786, 3.986, 9.008], [4.925, 8.612, 6.494], [10.19, 4.673, 9.321], [4.45, 1.598, 8.985], [5.206, 7.167, 7.177], [6.044, 10.152, 9.351], [5.641, 7.363, 8.742], [8.546, 9.056, 5.576], [2.428, 6.978, 11.619], [4.771, 2.083, 7.472], [7.656, 3.997, 5.881], [1.181, 4.786, 9.932], [1.164, 9.407, 5.738], [3.706, 4.853, 8.072], [9.131, 0.048, 5.979], [4.74, 4.772, 9.361], [3.899, 6.18, 7.136], [7.986, 3.517, 10.348], [9.299, 10.493, 7.608], [7.473, 2.766, 11.722], [4.091, 9.999, 10.807], [6.55, 1.067, 18.492], [9.624, 7.906, 7.695], [9.806, 10.465, 10.718], [6.25, 5.977, 11.251], [6.73, 10.458, 10.823], [1.958, 0.646, 10.858], [0.422, 7.996, 5.33], [1.59, 3.35, 10.534], [8.572, 7.168, 11.371], [4.749, 5.475, 10.846], [3.931, 3.467, 7.24], [6.352, 2.299, 7.34], [4.395, 0.877, 6.429], [0.125, 0.099, 5.272], [2.744, 9.601, 5.479], [9.807, 6.91, 16.048], [1.067, 1.962, 11.135], [9.46, 7.758, 6.06], [10.026, 10.308, 12.317], [7.792, 2.586, 6.686], [8.871, 6.288, 5.839], [6.745, 3.779, 12.733], [6.534, 1.481, 11.313], [9.637, 4.924, 12.441], [8.246, 1.367, 5.697], [2.737, 9.998, 11.682], [8.867, 2.793, 7.897], [0.927, 2.14, 12.7], [2.251, 5.004, 8.771], [7.91, 5.144, 8.221], [3.452, 5.004, 13.482], [3.472, 9.816, 8.252], [0.012, 9.374, 9.739], [3.532, 4.651, 19.24], [2.825, 6.448, 19.94], [1.082, 9.918, 23.565], [6.154, 2.097, 15.496], [3.749, 8.119, 17.323], [6.689, 7.462, 17.257], [7.762, 10.463, 13.57], [6.324, 6.419, 23.568], [2.602, 10.002, 19.964], [5.203, 9.182, 19.313], [1.396, 8.167, 21.748], [9.14, 9.922, 23.515], [9.136, 6.426, 23.522], [5.283, 3.428, 19.395], [3.84, 4.508, 17.21], [5.177, 1.17, 23.136], [3.927, 4.677, 21.555], [7.769, 6.423, 22.046], [7.859, 9.837, 19.984], [6.883, 8.139, 19.175], [3.926, 1.17, 21.55], [6.652, 4.672, 21.752], [6.445, 8.975, 13.859], [6.651, 1.171, 21.752], [2.867, 2.768, 19.953], [3.882, 6.43, 23.513], [7.485, 6.375, 19.967], [8.797, 8.268, 18.257], [5.181, 4.671, 23.14], [4.93, 1.478, 19.626], [6.651, 8.171, 21.754], [6.867, 4.666, 18.948], [1.4, 1.17, 21.748], [9.179, 1.171, 21.562], [9.138, 2.921, 23.517], [6.325, 9.921, 23.568], [1.397, 4.673, 21.742], [2.514, 9.919, 22.032], [3.884, 9.922, 23.505], [8.646, 1.189, 19.26], [3.379, 8.297, 19.284], [-0.066, 1.169, 23.143], [9.178, 4.673, 21.563], [5.176, 8.17, 23.14], [2.004, 8.988, 15.029], [-0.065, 4.67, 23.143], [4.544, 8.467, 14.252], [-0.068, 8.168, 23.146], [2.362, 4.105, 14.26], [1.081, 6.416, 23.566], [8.944, 1.154, 17.268], [1.081, 2.923, 23.559], [6.74, 4.67, 16.797], [3.979, 1.119, 18.014], [6.372, 3.89, 14.926], [2.517, 6.421, 22.034], [7.767, 9.921, 22.044], [3.884, 2.922, 23.504], [-0.133, 4.586, 19.632], [6.325, 2.921, 23.564], [0.069, 6.488, 19.964], [0.038, 4.054, 15.924], [7.769, 2.921, 22.042], [10.19, 8.383, 19.607], [2.516, 2.922, 22.03], [8.887, 4.778, 18.346], [-0.122, 2.5, 19.459], [9.179, 8.168, 21.562], [-0.114, 10.426, 19.415], [1.076, 7.932, 16.372], [5.6, 0.631, 16.661], [3.926, 8.169, 21.552], [1.308, 8.335, 18.316], [9.994, 9.53, 16.074], [7.454, 7.368, 14.199], [6.384, 9.173, 11.749], [8.958, 5.153, 16.405], [5.18, 6.007, 18.825], [7.786, 2.982, 19.935], [6.72, 9.659, 15.808], [8.304, 8.324, 16.278], [1.99, 4.443, 16.423], [4.062, 0.175, 15.532], [7.304, 7.571, 10.023], [8.26, 10.183, 10.36], [7.903, 5.774, 12.789], [2.202, 6.326, 16.093], [1.036, 1.161, 16.747], [1.533, 4.475, 18.463], [9.809, 1.269, 14.71], [8.222, 4.598, 14.601], [1.542, 1.228, 18.869], [4.741, 6.507, 16.595], [-0.014, 3.691, 13.798]]}, "run_times": ["melt and quench of 2 cells with the learned potential PET-MAD, 64 runs (166 atoms): 2,159 to 4,455 s each on 4 vCPUs (AMD EPYC, Intel Xeon).", "r²SCAN relaxation, 127 runs (166 atoms): 387 to 5,953 s each on 16 vCPUs (AMD EPYC, Intel Xeon).", "HSE06 single point, 4 runs (166 atoms): 468 to 1,099 s each on 16 vCPUs (AMD EPYC, Intel Xeon)."]}